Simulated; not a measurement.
{"formula": "Bi4Te5S", "space_group": "Cm", "property": "Seebeck coefficient against doping and temperature", "of": {"carriers": "electrons"}, "method": {"name": "Boltzmann equation at a constant relaxation time, on r²SCAN's bands with spin–orbit coupling and without rVV10", "program": "The DFT code and BoltzTraP2 26.3.1", "known_error": "In our tests on six undoped semimetals at 300 K, it had the wrong sign in four, and missed the measured coefficients by 9 to 177 μV/K. In later tests with the DFT code on ScAs and WSi₂, whose bands overlap by over 1 eV, it had the right signs, and missed their small coefficients by up to 7 μV/K. In our tests on 18 doped crystals with gaps under 1 eV in r²SCAN, it missed 76 measured coefficients by 24 μV/K in the median, and nine in ten by under 100. Our checks add no k-points between the lines that a note describes, so a value can occasionally be off by several times what they show, above all where many bands cross near an edge, as in a supercell."}, "notes": ["The undoped values hang on the gap, and the coefficient above all on the assumption that electrons and holes have the same relaxation time.", "Each mass is that of one parabolic band with as many electrons and the same conductivity or Seebeck coefficient. Those are of the electrons alone, and count the undoped crystal's own among them.", "The values without an axis are for grains of all orientations side by side. In so low a symmetry the axes are the conductivity's principal ones, which are found anew at each doping and temperature.", "While one sign of carrier conducts, the coefficient depends on how the relaxation time changes with energy, and not on its length. The second set of values has scattering in proportion to the density of states, which in doped crystals missed measurements by more, nearly always falling short, and sometimes had the wrong sign.", "Doping only moves the Fermi level in the static crystal's bands, which is crude at 10²¹ per cm³. Phonon drag and polarons are left out, and whether the crystal can be so doped or so heated isn't calculated.", "The remaining notes are on the crystal's structure and ground state.", "Without spin–orbit coupling, the gap in r²SCAN+rVV10 of a compound of Pb, Bi or Po can be far wider than the real one, as it is in PbTe and Bi₂Te₃.", "With spin–orbit coupling a gap in r²SCAN+rVV10 is usually too narrow, so it needn't be nearer the real one than the gap without."], "caution": "Some of these results are doubtful; see the notes after them.", "structure": {"cell": {"a": 20.866, "b": 4.335, "c": 7.49, "beta": 97.09}, "sites": [["Bi", "2a", 0, 0, 0], ["Bi", "2a", 0.2017, 0, 0.4103], ["Bi", "2a", 0.4974, 0, 0.5204], ["Bi", "2a", 0.6968, 0, 0.9108], ["Te", "2a", 0.0997, 0, 0.7068], ["Te", "2a", 0.2827, 0, 0.0997], ["Te", "2a", 0.5962, 0, 0.21], ["Te", "2a", 0.7838, 0, 0.6107], ["Te", "2a", 0.9161, 0, 0.3146], ["S", "2a", 0.4359, 0, 0.8204]], "relaxed_in": "r²SCAN+rVV10", "starting_structure": "a calculated one, made by putting other elements into a structure from the Materials Project or the Crystallography Open Database and relaxing it with the learned potential PET-OMat"}, "values": {"net_doping_per_cm3": [1e+18, 1e+19, 1e+20, 1e+21], "seebeck_coefficient_microvolt_per_K": {"300 K": [-44, -131, -50, null], "600 K": [-7, -46, -90, null], "900 K": [-2, -16, -92, null]}, "seebeck_coefficient_with_scattering_by_density_of_states_microvolt_per_K": {"300 K": [-83, -48, -22, null], "600 K": [-73, -71, -40, null], "900 K": [-69, -68, -51, null]}, "seebeck_coefficient_by_axis_microvolt_per_K": {"best conducting": {"300 K": [-56, -133, -48, null], "600 K": [-22, -57, -87, null], "900 K": [-17, -30, -91, null]}, "second": {"300 K": [-58, -143, -49, null], "600 K": [-32, -67, -90, null], "900 K": [-27, -40, -96, null]}, "third": {"300 K": [84, -29, -109, null], "600 K": [207, 166, -132, null], "900 K": [188, 170, -60, null]}}, "conductivity_over_relaxation_time_1e18_per_ohm_m_s": {"300 K": [0.8, 1.6, 9.5, null], "600 K": [3.2, 3.4, 8.9, null], "900 K": [6.4, 6.5, 9.3, null]}, "conductivity_over_relaxation_time_by_axis_1e18_per_ohm_m_s": {"best conducting": {"300 K": [1.2, 2.5, 14, null], "600 K": [4.7, 5.1, 13, null], "900 K": [9.2, 9.4, 14, null]}, "second": {"300 K": [0.98, 2.1, 13, null], "600 K": [4.1, 4.4, 12, null], "900 K": [8.1, 8.3, 12, null]}, "third": {"300 K": [0.22, 0.28, 0.81, null], "600 K": [0.79, 0.7, 1.1, null], "900 K": [1.9, 1.8, 1.7, null]}}, "undoped_seebeck_coefficient_microvolt_per_K": {"300 K": -12, "600 K": -3, "900 K": 0}, "undoped_seebeck_coefficient_with_scattering_by_density_of_states_microvolt_per_K": {"300 K": -87, "600 K": -73, "900 K": -69}, "undoped_seebeck_coefficient_by_axis_microvolt_per_K": {"best conducting": {"300 K": -25, "600 K": -17, "900 K": -16}, "second": {"300 K": -25, "600 K": -28, "900 K": -26}, "third": {"300 K": 113, "600 K": 211, "900 K": 190}}, "undoped_conductivity_over_relaxation_time_1e18_per_ohm_m_s": {"300 K": 0.77, "600 K": 3.2, "900 K": 6.4}, "undoped_conductivity_over_relaxation_time_by_axis_1e18_per_ohm_m_s": {"best conducting": {"300 K": 1.1, "600 K": 4.7, "900 K": 9.2}, "second": {"300 K": 0.94, "600 K": 4.1, "900 K": 8.1}, "third": {"300 K": 0.23, "600 K": 0.8, "900 K": 1.9}}, "undoped_carriers_of_each_sign_per_cm3": {"300 K": 3e+18, "600 K": 1.8e+19, "900 K": 4.6e+19}, "fermi_level_above_the_conduction_band_bottom_eV": {"300 K": [0.03, 0.07, 0.22, null], "600 K": [0.06, 0.07, 0.2, null], "900 K": [0.08, 0.09, 0.19, null]}, "conductivity_mass_in_electron_masses": {"300 K": [0.17, 0.19, 0.3, null], "600 K": [0.25, 0.25, 0.32, null], "900 K": [0.32, 0.32, 0.37, null]}, "seebeck_mass_in_electron_masses": {"300 K": [0.25, 0.29, 0.37, null], "600 K": [0.34, 0.34, 0.37, null], "900 K": [0.38, 0.38, 0.4, null]}, "highest_power_factor_over_relaxation_time_1e10_W_per_m_K2_s": {"300 K": 3.6, "600 K": null, "900 K": 16}, "doping_at_that_power_factor_per_cm3": {"300 K": 3e+19, "600 K": null, "900 K": 7e+20}, "seebeck_coefficient_at_that_power_factor_microvolt_per_K": {"300 K": -103, "600 K": null, "900 K": -71}, "with_a_coefficient_of_at_least_100_microvolt_per_K": {"highest_power_factor_over_relaxation_time_1e10_W_per_m_K2_s": {"600 K": 7.1}, "doping_at_that_power_factor_per_cm3": {"600 K": 7e+19}, "seebeck_coefficient_at_that_power_factor_microvolt_per_K": {"600 K": -101}}, "gap_of_these_bands_eV": 0.02}, "ground_state": {"method": "r²SCAN+rVV10", "program": "dft", "energy_above_hull_meV_per_atom": 28, "magnetic_order": "none"}, "notes_on_the_results": {"notes": ["The undoped crystal's own electrons and holes change the coefficient by 10 μV/K or more up to 10¹⁹ per cm³ at 300 K, up to 10¹⁹ at 600 K and up to 10²⁰ at 900 K, and the second set's often at heavier doping and lower temperature too. Those values hang on the gap, and on giving electrons and holes the same relaxation time. r²SCAN usually makes a gap too narrow. HSE06 gives these bands a gap of 0.04 eV.", "The bands have a gap of 0.02 eV, against a gap of 0.69 eV without spin–orbit coupling. A narrow gap or an overlap can change much with the method, and these results with it.", "Within 0.3 eV of their bottom, the conduction bands have minima at a point near k = (0.43, 0, −0.02) (2 valleys, with one spin). Here k is in the reciprocal axes of the conventional cell. Valleys with a barrier of under 15 meV between them count as one. Where the coupling parts the spins, a valley that is named for a point may lie beside it. Where two bands cross, the interpolation can make the crossing look like a valley.", "The sums count the calculated bands' states within 1.2 eV of the band edges, with BoltzTraP2's limit on the Fermi function's argument (fd._FD_XMAX) set to 60. For the second set, our script finds the mean squared velocity at each energy in bins of 0.005 meV, on up to eight randomly shifted k-meshes.", "BoltzTraP2 interpolated the bands from 1,630 k-points that symmetry leaves distinct, and misses further points near the edges by about 1 meV. The crystal's lattice planes lie up to 10.4 Å apart, so each k-point near a band edge was put on a line of 12 across the zone, at right angles to those planes. As a check, the sums were repeated with lines of half as many, and with a Fourier series that is smoother from one line to the next, and on a coarser mesh of the interpolated bands, each time with other random shifts. That changes the given tables of Seebeck coefficients and conductivities by 4% or less, with a coefficient's size taken as at least 86 μV/K and at most 500. Any that it changes by over 5%, or doesn't give, is null, as is an axis's coefficient wherever its conductivity is. So is any mass or power factor that rests on one, or itself changes by over 10%, or whose best doping isn't settled.", "A null Seebeck coefficient at one doping is where the Fermi level would lie over 0.5 eV beyond the gap, which wasn't calculated.", "The highest power factor is sought among the dopings of 10¹⁷ to 10²¹ per cm³ that give the coefficient the carriers' own sign, and leave the Fermi level within 0.5 eV of the gap. At 900 K it is still rising at one of those limits. At 900 K its coefficient is under 100 μV/K in size, so the carriers' own conduction of heat would leave a poor thermoelectric."]}, "run_times": {"this_property": ["r²SCAN single point, 2 runs (10 atoms): 9 s (36 k-points) and 18 s (135 k-points) on 4 vCPUs (AMD EPYC).", "r²SCAN single point with band energies (10 atoms, 80 k-points, bands at 114 k-points): 14 s on 16 vCPUs (AMD EPYC).", "r²SCAN single point with band energies (10 atoms, 80 k-points, bands at 5 k-points): 19 s on 4 vCPUs (AMD EPYC).", "r²SCAN+SOC single point with band energies, 9 runs (10 atoms, 60 k-points): from 62 s (bands at 40 k-points) to 12 min (bands at 230 k-points) on 16 vCPUs, summing to 38 min.", "BoltzTraP2, band interpolation and Boltzmann transport (10 atoms, 18 bands, 1,630 irreducible k-points): 2.2 min on 16 vCPUs (AMD EPYC).", "BoltzTraP2, band interpolation and Boltzmann transport, 3 runs (10 atoms, 18 bands): from 57 s (1,630 irreducible k-points) to 1.9 min (1,381 irreducible k-points) on 4 vCPUs (AMD EPYC), summing to 4.5 min.", "BoltzTraP2, band interpolation and search for valleys (10 atoms, 18 bands, 489 irreducible k-points): 27 s on 4 vCPUs (AMD EPYC).", "Together these used 11 vCPU-hours."]}}